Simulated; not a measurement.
{"formula": "YMg11Ni", "space_group": "C2/m", "property": "orbital make-up of the electronic states", "method": {"name": "r²SCAN, with Löwdin's projections of the states", "program": "our DFT code", "known_error": "In our tests on 61 crystals, our DFT code and VASP agreed within 0.05 eV on a centre and 1 point on a share nine times in ten, but another choice of orbitals often changes a share by 10 to 60% of itself, and typically moves a centre by 0.1 eV, or by 0.3 for an early metal's d and 0.7 for a metal's p."}, "notes": ["Our DFT code projects the states on free atoms' orbitals, made orthogonal by Löwdin's method, and our own script averages over energy, so counts and shares are approximate.", "A shell's centre is the mean energy of the middle 80% of its filled states, over all its element's atoms, and its marks are the means around their 10% and 90% points. Its count includes its share of the bonds, so a formally empty shell has one too.", "Energies are from the Fermi level, and states are counted down to −12 eV, or −17 for Y 4d. A shell may have gaps between its marks, so its centre is a mean and needn't be a level. Weight in a distant band can pull a mark far out, and the centre too.", "Densities of states are of both spins, and are converged to about 5%, except beside narrow peaks and in dips. Those at the Fermi level are averaged over about 0.1 eV, so beside a steep edge they take in its tail.", "The d shell of Y is wide enough to take in part of the neighbours' states, so its weight in the filled states and at the Fermi level can be too high."], "caution": "Some of these results are doubtful; see the notes after them.", "values": {"filled_shells": {"Y 4d": {"electrons_per_atom": 2.7, "centre_eV": -1.16, "lower_mark_eV": -3.4, "upper_mark_eV": -0.1}, "Ni 3d": {"electrons_per_atom": 9.1, "centre_eV": -1.36, "lower_mark_eV": -2.0, "upper_mark_eV": -0.7}}, "states_at_the_fermi_level_per_eV_per_atom": 0.53, "mean_states_per_eV_per_atom_in_ranges_from_the_fermi_level": {"−1.5 to 0 eV": 0.75, "−0.3 to 0 eV": 0.61, "0 to 0.3 eV": 0.4, "0 to 1.5 eV": 0.38}, "shares_at_the_fermi_level_percent": {"Y 4d": 27, "Ni 3d": 10, "the rest": 63}, "states_at_the_fermi_level_per_eV_per_atom_of_its_element": {"Y 4d": 1.88, "Ni 3d": 0.67}}, "structure": {"cell": {"a": 5.662, "b": 14.233, "c": 7.548, "beta": 110.91}, "sites": [["Y", "2a", 0, 0, 0], ["Mg", "2c", 0, 0, 0.5], ["Mg", "4e", 0.25, 0.25, 0], ["Mg", "8j", 0.094, 0.3986, 0.2203], ["Mg", "8j", 0.1929, 0.167, 0.3607], ["Ni", "2d", 0, 0.5, 0.5]], "relaxed_in": "r²SCAN", "starting_structure": "a calculated one from the Alexandria database"}, "ground_state": {"method": "r²SCAN", "program": "our DFT code", "energy_above_hull_meV_per_atom": 36, "magnetic_order": "none"}, "notes_on_the_results": {"notes": ["Within 1.5 eV of the Fermi level the density of states, per eV and atom and averaged over about 0.1 eV, is highest (1.20) at −1.35 eV. It stays above half of that from −1.88 to −0.73 eV, which reaches beyond those 1.5 eV. Within 1.5 eV of the Fermi level it is lowest (0.31) at +1.10 eV.", "The rest of the states lies in shells that aren't named, such as most elements' outer s, or in no orbital, as between the atoms. At the Fermi level it is so large that the named shells are a poor description. Most metals' empty p shells aren't projected on, so their neighbours' counts and shares take in part of that weight."]}, "run_times": {"this_property": ["Our DFT code, r²SCAN single point with density of states (13 atoms, 245 k-points, 1,690-point k-mesh for the density of states): 63 s on 16 vCPUs (AMD EPYC)."]}}